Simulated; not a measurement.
{"formula": "ZnPdPt2O6", "space_group": "Cmmm", "property": "band gap", "method": {"name": "HSE06, without phonons or spin–orbit coupling, but for the values that name the coupling", "program": "dft", "known_error": "We have no test on such crystals, and in our tests on nine compounds of Pd, Pt or Ir without moments, none an oxide, fluoride or chloride, HSE06 missed the measured gap by 0.3 eV on average, either way."}, "notes": ["The change that spin–orbit coupling makes to the gap is from HSE06 made self-consistent with it.", "Coordinates of k are in the reciprocal axes of the conventional cell."], "values": {"band_gap_eV": 2.18, "gap_type": "direct", "valence_top_at": "zone-boundary point k = (0, 1, 0.5)", "conduction_bottom_at": "zone-boundary point k = (0, 1, 0.5)", "least_direct_gap_eV": 2.18, "band_gap_with_spin_orbit_eV": 2.18, "least_direct_gap_with_spin_orbit_eV": 2.18}, "structure": {"cell": {"a": 7.097, "b": 9.95, "c": 3.156}, "sites": [["Zn", "2a", 0, 0, 0], ["Pd", "2b", 0.5, 0, 0], ["Pt", "4f", 0.25, 0.25, 0.5], ["O", "4j", 0, 0.1494, 0.5], ["O", "8p", 0.2108, 0.3719, 0]], "relaxed_in": "r²SCAN", "starting_structure": "a calculated one, made by putting other elements into a structure from the Materials Project or the Crystallography Open Database and relaxing it with the learned potential PET-OMat"}, "ground_state": {"method": "r²SCAN", "program": "dft", "energy_above_hull_meV_per_atom": 0, "band_gap_eV": 1.0, "band_gap_with_spin_orbit_eV": 1.01, "magnetic_order": "none"}, "run_times": {"this_property": ["HSE06 single point with band energies, 2 runs (10 atoms): 12 s (54 k-points, bands at 1 k-point) and 16 s (150 k-points, bands at 5 k-points) on 16 vCPUs (AMD EPYC).", "HSE06+SOC single point with band energies (10 atoms, 54 k-points, bands at 1 k-point): 77 s on 16 vCPUs (AMD EPYC).", "Together these used 28 vCPU-minutes."]}}